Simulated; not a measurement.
{"formula": "Sc6Co5Cu", "space_group": "Immm", "property": "magnetic moments under pressure", "method": {"name": "r²SCAN, from cells of slightly less and more volume with the shape and atoms relaxed, at 0 K", "program": "dft", "known_error": "In our tests of r²SCAN on three strongly magnetic metals, the net moment's fall with pressure was within 12% of the measured one in two of them, but three times too small in YFe₂, and in 29 crystals whose d ln m/d ln V was 1 or more, another meta-GGA found no magnetic order in half, and typically differed by a factor of two in the rest."}, "notes": ["The remaining notes are on the crystal's structure and ground state.", "r²SCAN puts the magnetic metals Cr, Fe and Co too low in energy beside many of their compounds, so one that has been made can seem unstable, most of all where that element is among its competing phases.", "r²SCAN can give a metal moments that are too large, or that the real one lacks, and can choose the wrong order."], "structure": {"cell": {"a": 4.479, "b": 6.347, "c": 13.397}, "sites": [["Sc", "4g", 0, 0.241, 0], ["Sc", "8l", 0, 0.2547, 0.3299], ["Co", "2b", 0, 0.5, 0.5], ["Co", "4i", 0, 0, 0.1661], ["Co", "4j", 0.5, 0, 0.3345], ["Cu", "2c", 0.5, 0.5, 0]], "relaxed_in": "r²SCAN", "starting_structure": "a calculated one from the Alexandria database"}, "values": {"log_moment_slope_with_log_volume": 1.86, "hydrostatic_bulk_modulus_GPa": 95.5}, "ground_state": {"method": "r²SCAN", "program": "dft", "energy_above_hull_meV_per_atom": 3, "magnetic_order": "ferromagnetic"}, "notes_on_the_results": {"notes": ["With 2% less and more volume (steps of 0.02 in ln V), and the shape and atoms relaxed, in the same magnetic order, the pressure changes by +1.99 and −1.83 GPa, which is a bulk modulus of 95.5 GPa. Each 1% of volume changes a by 0.34%, b by 0.33% and c by 0.33%.", "The integral of the spin density's size, which is 0.91 μB per atom, changes by −3.76% when squeezed and by +3.68% when stretched, so d ln m/d ln V is 1.86. The net moment changes by 0.000 and −0.008 μB per formula unit."]}, "run_times": {"this_property": ["r²SCAN relaxation in a fixed cell, 6 runs (12 atoms, 480 k-points, spin-polarised): from 26 s to 73 s (both of those: 3 steps) on 16 vCPUs, summing to 4.3 min."]}}